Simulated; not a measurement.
{"formula": "Y2RhGa3", "space_group": "P6_3/mmc", "property": "orbital make-up of the electronic states", "method": {"name": "r²SCAN, with Löwdin's projections of the states", "program": "our DFT code", "known_error": "In our tests on 61 crystals, our DFT code and VASP agreed within 0.05 eV on a centre and 1 point on a share nine times in ten, but another choice of orbitals often changes a share by 10 to 60% of itself, and typically moves a centre by 0.1 eV, or by 0.3 for an early metal's d and 0.7 for a metal's p."}, "notes": ["Our DFT code projects the states on free atoms' orbitals, made orthogonal by Löwdin's method, and our own script averages over energy, so counts and shares are approximate.", "A shell's centre is the mean energy of the middle 80% of its filled states, over all its element's atoms, and its marks are the means around their 10% and 90% points. Its count includes its share of the bonds, so a formally empty shell has one too.", "Energies are from the Fermi level, and states are counted down to −12 eV, or −17 for Y 4d, Ga 4s and Ga 4p. A shell may have gaps between its marks, so its centre is a mean and needn't be a level. Weight in a distant band can pull a mark far out, and the centre too.", "Densities of states are of both spins, and are converged to about 5%, except beside narrow peaks and in dips. Those at the Fermi level are averaged over about 0.1 eV, so beside a steep edge they take in its tail.", "The rest of the states lies in shells that aren't named, such as most elements' outer s, or in no orbital, as between the atoms. Most metals' empty p shells aren't projected on, so their neighbours' counts and shares take in part of that weight.", "The d shell of Y is wide enough to take in part of the neighbours' states, so its weight in the filled states and at the Fermi level can be too high."], "caution": "The crystal's structure or ground state is in some doubt; see the notes after the results.", "values": {"filled_shells": {"Y 4d": {"electrons_per_atom": 2.1, "centre_eV": -2.49, "lower_mark_eV": -6.6, "upper_mark_eV": -0.4}, "Rh 4d": {"electrons_per_atom": 8.3, "centre_eV": -2.88, "lower_mark_eV": -4.3, "upper_mark_eV": -1.6}, "Ga 4s": {"electrons_per_atom": 1.0, "centre_eV": -7.02, "lower_mark_eV": -9.6, "upper_mark_eV": -3.0}, "Ga 4p": {"electrons_per_atom": 2.3, "centre_eV": -3.31, "lower_mark_eV": -7.6, "upper_mark_eV": -0.9}}, "states_at_the_fermi_level_per_eV_per_atom": 0.47, "mean_states_per_eV_per_atom_in_ranges_from_the_fermi_level": {"−1.5 to 0 eV": 0.44, "−0.3 to 0 eV": 0.33, "0 to 0.3 eV": 0.61, "0 to 1.5 eV": 0.61}, "shares_at_the_fermi_level_percent": {"Y 4d": 45, "Rh 4d": 25, "Ga 4p": 20, "Ga 4s": 5, "the rest": 6}, "states_at_the_fermi_level_per_eV_per_atom_of_its_element": {"Y 4d": 0.63, "Rh 4d": 0.7, "Ga 4s": 0.046, "Ga 4p": 0.18}}, "structure": {"cell": {"a": 5.49, "c": 8.584}, "sites": [["Y", "4f", "1/3", "2/3", 0.0526], ["Rh", "2a", 0, 0, 0], ["Ga", "6h", 0.8354, 0.6708, 0.25]], "relaxed_in": "r²SCAN", "starting_structure": "a calculated one from the Alexandria database"}, "ground_state": {"method": "r²SCAN", "program": "our DFT code", "energy_above_hull_meV_per_atom": 65, "magnetic_order": "ferromagnetic"}, "notes_on_the_results": {"notes": ["Within 1.5 eV of the Fermi level the density of states, per eV and atom and averaged over about 0.1 eV, is highest (0.86) at +0.55 eV. It stays above half of that from −0.03 to +1.13 eV. Within 1.5 eV of the Fermi level it is lowest (0.27) at −0.35 eV.", "The remaining notes are on the crystal's structure and ground state.", "Another structure of this formula, one from Alexandria in space group Cm, lies 28 meV per atom below the crystal.", "DFT often gives a metal weak moments that the real one lacks, so this one's may not be real."]}, "run_times": {"this_property": ["Our DFT code, r²SCAN single point with density of states (12 atoms, 256 k-points, 1,568-point k-mesh for the density of states, spin-polarised): 90 s on 16 vCPUs (Intel Xeon)."]}}